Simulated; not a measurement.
{"formula": "Cr2O3", "space_group": "R-3c", "property": "the optical frequencies, with the atoms that move in each", "method": {"name": "lattice dynamics at Γ, starting from the crystal as relaxed in SCAN", "program": "VASP 6.6.1", "run_in": "SCAN", "as_run": ["VASP calculated the vibrations at Γ from displacements in SCAN, for the relaxed crystal, in its magnetic order."], "in_general": "The harmonic frequencies at the zone centre of the primitive cell are calculated in the ground state's own method and magnetic order, for a metal or an insulator. They leave out the longitudinal shift, anharmonicity and the rest of the zone, so they can't show that a crystal is stable. Against 15 or more crystals' measurements, r²SCAN's and HSE06's highest frequency was typically 2 or 3% off, more if soft. Our DFT code gives the force constants, or VASP the forces on displaced atoms, from which our own scripts take them. The scripts impose the crystal's symmetry and the acoustic sum rule, and find the modes."}, "notes": ["VASP calculated the vibrations at Γ from displacements in SCAN, for the relaxed crystal, in its magnetic order."], "values": {"lowest_optical_vibration_at_Γ_in_cm⁻¹": 264, "highest_vibration_at_Γ_without_the_longitudinal_shift_in_cm⁻¹": 690}, "structure": {"cell": {"a": 4.94, "c": 13.625}, "sites": [["Cr", "12c", 0, 0, 0.153], ["O", "18e", 0.3075, 0, 0.25]], "relaxed_in": "SCAN", "starting_structure": "a measured one from the Crystallography Open Database"}, "notes_on_the_results": {"notes": ["Optical vibrations at Γ in cm⁻¹, each with the element that has the largest share of its kinetic energy: 264 (96% Cr), 292 (91% Cr), 293 (×2, 87% Cr), 308 (×2, 96% Cr), 351 (×2, 61% O), 396 (×2, 67% Cr), 407 (85% O), 428 (100% Cr), 447 (×2, 94% O), 462 (96% O), 522 (×2, 99% O), 535 (×2, 79% O), 540 (84% O), 544 (91% O), 616 (×2, 94% O), 622 (×2, 92% O), 630 (100% O), 690 (100% O). In a polar crystal these are the transverse frequencies.", "Each element's frequency in cm⁻¹, if one of its atoms moved in every primitive cell, all in step, with the other atoms held, as a root mean square over sites and directions: Cr 333 and O 517. The root mean square of all the frequencies at Γ, with the three acoustic ones as zero, is 453 cm⁻¹."]}, "run_times": {"this_calculation": ["VASP, SCAN forces in one displaced cell for Γ phonons, 6 runs (10 atoms, 100 k-points, spin-polarised): 5.6 to 7.7 min each on 16 vCPUs (AMD EPYC), summing to 39 min."]}}